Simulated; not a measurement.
{"formula": "MgB4", "space_group": "Pnma", "property": "point defect", "of": {"defect": "B vacancy", "site": ["B", "8d", 0.1328, 0.0581, 0.4372]}, "method": {"name": "DD-RSH-CAM supercell at one k-point, with the atoms held where r²SCAN left them after a search in PBEsol, and corrected for its size", "program": "VASP 6.6.1, with our DFT code for the band gap and the permittivities, our DFT code for the step to the valence-band top, and pydefect 0.10.1 for the correction", "known_error": "This sort of defect wasn't checked systematically, but donors' levels deeper than 0.1 eV were 0.4 eV from measured ones on average, and anion vacancies' 0.2 eV. Any check of this hybrid's levels against measurement, here or in the notes, used r²SCAN's step from the supercell's highest filled level to the valence-band top. None was repeated with the hybrid's own step, which is used here. That step is calculated in our DFT code, and is taken to be the same in VASP."}, "caution": "Some of these results are doubtful; see the notes after them.", "structure": {"cell": {"a": 5.483, "b": 4.38, "c": 7.398}, "sites": [["Mg", "4c", 0.043, 0.25, 0.1386], ["B", "4c", 0.0521, 0.25, 0.6478], ["B", "4c", 0.2214, 0.25, 0.8477], ["B", "8d", 0.1328, 0.0581, 0.4372]], "relaxed_in": "r²SCAN", "starting_structure": "a measured one from the Crystallography Open Database"}, "values": {"host_band_gap_eV": 0.69, "stable_charges": [0, -1, -2, -3], "further_charges_may_be_stable": true, "transition_levels": [{"charges": "0/-1", "above_valence_band_eV": null, "below_conduction_band_eV": null}, {"charges": "-1/-2", "above_valence_band_eV": 0.33, "below_conduction_band_eV": 0.36}, {"charges": "-2/-3", "above_valence_band_eV": 0.63, "below_conduction_band_eV": 0.06}]}, "ground_state": {"method": "r²SCAN", "program": "our DFT code", "energy_above_hull_meV_per_atom": 0, "magnetic_order": "none"}, "notes_on_the_results": {"notes": ["Charges from +3 to −3 were calculated, in a supercell of 120 atoms whose images lie 10.2 Å apart. There, at one k-point, VASP relaxed 19 defect structures with PBEsol, and then, with r²SCAN, the best at each charge that the defect held. A relaxation stops, often at its first step in the second functional, once it is predicted to gain under 4 meV more in the first or 8 meV in the second, and that gain is counted. One that runs out of steps may have up to 50 meV left. The size correction (after Kumagai and Oba) uses a static permittivity of 11 to 37 by axis. Of three sites it is on the one that is lowest at a charge of +1, by 0.42 and 0.52 eV in PBEsol. Its other charges were started only there, and on another site its levels may differ.", "VASP then ran DD-RSH-CAM on three of the defect's structures and on the perfect cell, with the atoms held. Those are the states that were stable in r²SCAN or might become so, and the hybrid hasn't tested any other charge. The valence-band top is the perfect cell's highest level, moved by DD-RSH-CAM's own step from its k-point to the true top, and the gap of 0.7 eV is DD-RSH-CAM's by our DFT code. The step from the perfect cell's highest filled level to the valence-band top is 0.88 eV, by two DD-RSH-CAM runs in our DFT code on r²SCAN's structures: the perfect supercell at its one k-point, and the crystal's own cell on a k-mesh. Having only one k-point shifts that level, usually downwards through the exact exchange, and counting the step from it cancels that error. DD-RSH-CAM's share of exact exchange falls from 100% at short range to 10% at long range, which is the inverse of the crystal's electronic permittivity, and is half way between at 0.3 Å.", "As the Fermi level rises through the gap, the defect's charge goes from 0 to −1, then −2, then −3. (0/−1) isn't settled: at a charge of 0, its hole might trap itself in so polar a crystal, and no distortion that would trap it was calculated. (−1/−2) lies 0.33 eV above the valence-band top and 0.36 eV below the conduction-band bottom. (−2/−3) lies 0.63 eV above the valence-band top and 0.06 eV below the conduction-band bottom. It isn't known whether the defect can turn positive.", "Counting from the valence-band top, the study from r²SCAN's energies, in HSE06's gap of 0.7 eV, has (0/−1) not settled; (−1/−2) at 0.40 eV. That puts (−1/−2) 0.27 eV below HSE06's conduction-band bottom.", "At a charge of −1, its 5 nearest B (at first 1.68 to 1.82 Å away) move by under 0.05 Å on average. At a charge of −2, with one unpaired electron and 48% of the atoms' spin on two B, its 5 nearest B (at first 1.68 to 1.82 Å away) move by under 0.05 Å on average. At a charge of −3, its 5 nearest B (at first 1.68 to 1.82 Å away) move by under 0.05 Å on average.", "So near the conduction-band bottom, and at so high a charge, (−2/−3) may not lie in the gap at all, given the error of the correction for the cell's size.", "The level (−2/−3) lies so near the conduction-band bottom that the charge −3 may not be stable.", "The remaining notes are on the crystal's structure and ground state.", "In r²SCAN, a gap as narrow as this crystal's is often half the real one, or less."]}, "run_times": {"this_property": ["Our DFT code, r²SCAN DFPT permittivity and Born charges with their ground state (20 atoms, 120 k-points, 1,568-point k-mesh for the field's response in a reduced basis): 89 s on 16 vCPUs (AMD EPYC).", "Our DFT code, RPA@r²SCAN dielectric matrix at one q-point with its ground state (20 atoms, 4 k-points, 741 empty bands, 150 eV screening cutoff): 18 s on 16 vCPUs (AMD EPYC).", "Our DFT code, DD-RSH-CAM single point (20 atoms, 108 k-points): 30 s on 16 vCPUs (AMD EPYC).", "Our DFT code, DD-RSH-CAM's screened stand-in single point with band energies (20 atoms, 108 k-points, bands at 3 k-points): 59 s on 16 vCPUs (AMD EPYC).", "Our DFT code, r²SCAN single point (20 atoms, 48 k-points): 4 s on 4 vCPUs (AMD EPYC).", "Our DFT code, HSE06 single point with band energies (20 atoms, 108 k-points, bands at 3 k-points): 43 s on 16 vCPUs (AMD EPYC).", "Our DFT code, r²SCAN single point with band energies (20 atoms, 96 k-points, bands at 4 k-points): 9 s on 4 vCPUs (Intel Xeon).", "Our DFT code, r²SCAN DFPT Γ-point phonons, permittivity and Born charges with their ground state (20 atoms, 120 k-points, 1,568-point k-mesh for the field's response in a reduced basis): 3.5 min on 16 vCPUs (AMD EPYC).", "pydefect, finite-size charge corrections, 23 runs: 1 to 3 s each on 4 vCPUs, summing to 46 s.", "Its runs, timed or not, include those on the perfect crystal, and the semilocal search for the defect's structures."]}}